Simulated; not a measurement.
{"material": "amorphous SiO₂/largely crystalline HfO₂ with an oxide layer of 75% Nb and 25% Ga", "family": "dipole layers between amorphous silica and largely crystalline hafnia", "design": {"dopant": "Ga", "codopant": "Nb", "share": 75}, "added_cations_1e14_per_cm2": {"Ga": 1.81, "Nb": 5.44}, "method": "Learned potentials made this structure. NEP89 quenched the two films, and PET-MAD relaxed them, and then, with every mass set to 25 u, melted the middle of the stack at 5000 K, held it at 3200 K for 4.5 ps, cooled it to 1400 K in 9 ps and then to 100 K, and relaxed it. r²SCAN at 500 eV (PAW, Γ point, dipole correction) then relaxed it for up to 12 steps, towards 0.12 eV/Å. Atoms tagged 0 stayed where the potentials put them, and those tagged 2 moved as one body. The undoped stacks' and crystalline oxides' values were calculated beforehand in the DFT code, with the same PAW files. A threshold shift is the vacuum step of a blank, which is the same stack with a layer of HfO₂, less this stack's.", "check_against_measurements": "This method missed its check: for six elements, differences between mean shifts were 0.32 V off, where 0.25 was allowed and predicting no change gives 0.44. That supports a large change's direction, and not its size. The other quantities are unchecked. No measured shift was compared for Ga. No measured shift was compared for Nb.", "limits": "There is no silicon channel, gate metal or fixed charge, and the layer was put at the interface by hand. The potentials have no explicit long-range electrostatics. PET-MAD's energies favour large dipoles more than r²SCAN's do, so it probably exaggerates differences between layers. The slab's free faces can set its gap. The melt's height is fixed by an assumed volume for each oxide, which the added thickness mostly repeats.", "note": "This is one small glass. Its step scatters from glass to glass by 0.6 to 1.2 V, depending on the layer, so only the mean of many is a prediction. A state's shares are as the DFT code divides it among the atoms, and another division would give other shares.", "zero_of_the_shifts": "The blank only adds HfO₂ to HfO₂, which should shift nothing, yet its vacuum step lies 0.26 ± 0.05 V from that of the stack with no layer, for an unknown cause. So the zero of these shifts is unsure by about that much, and those from the blank were mostly more negative than the measured ones. This layer's mean shift is negative from the blank and positive from the stack with no layer, so the calculation doesn't show which way it moves a threshold.", "threshold_shift_of_all_cells_V": {"mean": -0.053, "standard_error": 0.064, "cells": 125, "mean_from_the_stack_with_no_layer": 0.201}, "r2SCAN": {"vacuum_step_hafnia_less_silica_eV": -3.356, "slab_gap_eV": 0.587, "highest_filled_state_shares": {"Si": 0.05, "O": 0.95, "Hf": 0.0, "Nb": 0.0, "Ga": 0.0}, "lowest_empty_state_shares": {"Si": 0.0, "O": 0.32, "Hf": 0.06, "Nb": 0.63, "Ga": 0.0}, "threshold_shift_V": 1.214, "largest_force_left_eV_per_angstrom": 1.364, "dopants": {"Ga": {"effective_coordination_number": 3.91, "oxygen_bond_angstrom": 1.835, "share_of_its_oxygens_on_Si": 0.62, "share_of_its_oxygens_on_Hf": 0.38}, "Nb": {"effective_coordination_number": 4.4, "oxygen_bond_angstrom": 1.895, "share_of_its_oxygens_on_Si": 0.38, "share_of_its_oxygens_on_Hf": 0.5}}, "Si_O_Si_bridges": 38, "oxygens_on_one_Si": 20, "O_O_bonds": 0}, "structure_from_the_learned_potentials": {"cell_angstrom": [10.5, 10.5, 30.0], "elements": "Si Si O O O Si O Si Si O O Si O O Si O O O O O O Si O O Si Si Si Si O O O Si O O O O Si O Si O O O O O Si O O O Si O O Si O Si O O Si O O O Si O Si O O O O O Si O Si O Hf O Hf O O O O O O O O O Hf Hf Hf Hf O O O O O O O Hf Hf Hf O O O O O Hf Hf O O O O Hf O Hf O O O Hf O Hf Hf O Hf O O Hf O O O O Hf Hf Hf O Hf O O O O O Hf O Hf O O O O O O O Nb Nb O O Nb O O O O O O Nb O O O Nb Ga O Ga O O Nb", "tags": "11010011101110000100101101000010011000100000001101111100010111110011101111111111112121212122211211222122222122221212212212121221212111212111122211111111111111111111111111", "positions_angstrom": [[0.783, 3.394, 16.202], [5.656, 7.481, 9.751], [6.332, 1.3, 5.454], [5.357, 6.096, 13.17], [5.314, 8.679, 8.661], [4.929, 1.329, 6.307], [2.794, 2.486, 10.532], [7.384, 3.394, 10.648], [1.012, 10.209, 12.597], [9.841, 3.925, 7.181], [7.201, 4.7, 11.706], [8.67, 1.0, 12.292], [0.83, 3.736, 11.87], [1.359, 10.039, 5.7], [8.41, 9.022, 7.648], [3.289, 8.158, 5.881], [5.456, 6.79, 6.677], [8.398, 2.398, 11.56], [3.045, 9.826, 7.893], [9.927, 9.384, 7.219], [4.402, 6.571, 10.266], [8.284, 3.799, 7.642], [2.186, 0.216, 11.676], [2.075, 9.776, 16.933], [10.483, 0.13, 6.346], [9.884, 7.771, 12.656], [7.74, 1.018, 6.228], [6.879, 6.454, 7.372], [4.402, 2.863, 6.388], [0.426, 1.409, 7.216], [4.365, 1.344, 12.435], [3.821, 6.833, 6.66], [3.861, 0.31, 5.617], [4.039, 5.693, 15.397], [5.976, 2.561, 17.181], [8.003, 7.577, 7.043], [0.567, 2.962, 7.607], [3.082, 6.84, 8.138], [1.532, 3.547, 10.433], [7.867, 2.301, 7.215], [8.279, 9.181, 9.24], [9.19, 0.723, 5.474], [6.716, 6.516, 8.991], [3.444, 5.372, 6.033], [4.472, 10.071, 8.667], [1.948, 3.514, 7.033], [6.002, 2.687, 10.398], [4.206, 0.124, 10.146], [2.856, 9.693, 6.263], [2.03, 4.116, 17.047], [2.958, 3.173, 14.108], [3.358, 5.741, 9.312], [6.404, 8.243, 10.959], [5.583, 1.04, 16.799], [8.104, 3.951, 9.234], [0.556, 2.949, 9.225], [3.469, 4.04, 6.983], [10.264, 0.713, 12.477], [7.447, 10.14, 7.01], [10.238, 6.292, 13.074], [6.512, 4.924, 13.131], [8.101, 0.795, 13.853], [3.924, 6.347, 13.883], [3.711, 7.953, 14.414], [3.98, 4.497, 8.488], [5.157, 0.792, 7.841], [2.098, 5.074, 10.069], [7.951, 10.295, 11.51], [3.41, 1.119, 11.125], [7.414, 4.981, 6.947], [7.893, 8.878, 10.769], [8.906, 7.789, 11.376], [7.639, 6.362, 20.394], [9.957, 3.854, 17.057], [7.668, 1.216, 20.436], [2.216, 7.918, 20.81], [7.796, 5.021, 18.838], [7.873, 2.545, 18.949], [0.697, 5.381, 18.744], [2.53, 7.211, 17.171], [7.798, 7.855, 18.946], [0.264, 0.031, 18.718], [2.428, 9.548, 24.538], [5.994, 7.822, 20.811], [2.426, 2.864, 23.012], [2.436, 3.939, 19.117], [5.925, 8.112, 23.018], [0.769, 5.968, 16.707], [4.176, 6.709, 22.532], [5.848, 5.303, 20.403], [9.427, 9.544, 24.543], [7.676, 9.231, 22.725], [2.425, 1.487, 24.485], [0.421, 7.993, 18.866], [4.146, 2.868, 19.034], [4.178, 0.198, 24.11], [2.263, 8.952, 18.911], [9.48, 3.878, 19.107], [2.426, 6.738, 24.487], [0.676, 9.231, 22.722], [0.679, 6.71, 22.531], [5.863, 0.033, 20.544], [0.676, 3.981, 22.72], [5.926, 2.864, 23.012], [7.677, 0.197, 24.111], [2.424, 4.296, 24.539], [7.674, 6.711, 22.532], [0.906, 1.839, 15.938], [4.175, 1.46, 22.528], [7.677, 5.447, 24.111], [0.679, 1.459, 22.527], [9.426, 2.863, 23.012], [9.419, 7.862, 20.887], [5.928, 4.292, 24.541], [2.566, 0.13, 19.987], [4.176, 5.448, 24.113], [7.678, 1.459, 22.528], [6.014, 9.087, 19.022], [0.677, 5.447, 24.11], [9.427, 6.734, 24.485], [0.729, 1.298, 20.421], [4.177, 3.982, 22.724], [2.465, 5.352, 20.596], [9.426, 8.113, 23.016], [9.499, 2.53, 20.846], [4.179, 9.234, 22.721], [9.426, 1.483, 24.481], [9.45, 10.452, 20.795], [2.427, 8.114, 23.015], [4.26, 1.334, 20.338], [0.677, 0.198, 24.108], [7.29, 8.043, 15.444], [4.218, 6.523, 20.46], [7.815, 10.279, 18.897], [5.926, 9.542, 24.546], [4.088, 8.172, 19.218], [9.427, 4.294, 24.539], [2.431, 2.535, 20.893], [6.162, 3.721, 18.809], [4.083, 5.433, 18.569], [0.657, 6.519, 20.44], [5.927, 1.482, 24.479], [7.677, 3.982, 22.722], [5.924, 6.733, 24.487], [6.815, 0.129, 16.194], [9.577, 9.997, 16.272], [0.694, 8.667, 12.254], [6.023, 2.582, 20.738], [9.321, 9.159, 19.407], [4.432, 6.529, 17.038], [1.601, 10.094, 14.168], [0.912, 7.504, 15.262], [4.447, 2.32, 14.023], [5.004, 0.261, 18.152], [9.477, 5.314, 20.654], [9.327, 6.456, 16.67], [4.516, 1.136, 15.561], [5.86, 3.565, 13.756], [9.132, 8.708, 13.814], [2.213, 8.719, 15.271], [2.657, 5.887, 13.083], [7.617, 5.399, 14.284], [0.787, 2.696, 19.003], [7.654, 6.322, 15.9], [1.041, 5.022, 13.128], [6.239, 5.548, 16.915], [0.534, 0.399, 16.899], [5.397, 8.064, 17.196], [0.712, 4.586, 15.038], [8.191, 9.825, 15.068]]}, "structure_after_r2SCAN": {"cell_angstrom": [10.5, 10.5, 30.0], "elements": "Si Si O O O Si O Si Si O O Si O O Si O O O O O O Si O O Si Si Si Si O O O Si O O O O Si O Si O O O O O Si O O O Si O O Si O Si O O Si O O O Si O Si O O O O O Si O Si O Hf O Hf O O O O O O O O O Hf Hf Hf Hf O O O O O O O Hf Hf Hf O O O O O Hf Hf O O O O Hf O Hf O O O Hf O Hf Hf O Hf O O Hf O O O O Hf Hf Hf O Hf O O O O O Hf O Hf O O O O O O O Nb Nb O O Nb O O O O O O Nb O O O Nb Ga O Ga O O Nb", "tags": "11010011101110000100101101000010011000100000001101111100010111110011101111111111112121212122211211222122222122221212212212121221212111212111122211111111111111111111111111", "positions_angstrom": [[1.244, 3.638, 15.802], [5.658, 7.484, 9.739], [6.332, 1.3, 5.454], [5.766, 6.292, 13.064], [5.314, 8.679, 8.661], [4.929, 1.329, 6.307], [2.963, 2.634, 10.305], [7.416, 3.561, 10.728], [1.05, 10.344, 12.226], [9.841, 3.925, 7.181], [7.698, 4.939, 11.722], [8.662, 1.046, 12.204], [1.053, 3.707, 11.846], [1.359, 10.039, 5.7], [8.41, 9.022, 7.648], [3.289, 8.158, 5.881], [5.456, 6.79, 6.677], [8.434, 2.443, 11.504], [3.045, 9.826, 7.893], [9.927, 9.384, 7.219], [4.415, 6.572, 10.262], [8.284, 3.799, 7.642], [2.022, 0.415, 11.124], [2.463, 10.103, 16.505], [10.483, 0.13, 6.346], [10.041, 7.853, 12.474], [7.74, 1.018, 6.228], [6.879, 6.454, 7.372], [4.402, 2.863, 6.388], [0.426, 1.409, 7.216], [4.166, 1.268, 12.388], [3.821, 6.833, 6.66], [3.861, 0.31, 5.617], [4.143, 6.037, 15.072], [6.456, 2.712, 16.799], [8.003, 7.577, 7.043], [0.567, 2.962, 7.607], [3.082, 6.84, 8.138], [1.608, 3.566, 10.338], [7.867, 2.301, 7.215], [8.279, 9.181, 9.24], [9.19, 0.723, 5.474], [6.716, 6.516, 8.991], [3.444, 5.372, 6.033], [4.472, 10.071, 8.667], [1.948, 3.514, 7.033], [5.896, 3.118, 10.94], [4.328, 0.158, 10.137], [2.856, 9.693, 6.263], [2.479, 4.305, 16.692], [3.408, 3.462, 13.962], [3.373, 5.753, 9.3], [6.37, 8.269, 10.954], [5.92, 1.231, 16.464], [8.104, 3.951, 9.234], [0.556, 2.949, 9.225], [3.469, 4.04, 6.983], [10.245, 0.756, 12.331], [7.447, 10.14, 7.01], [10.517, 6.398, 12.817], [6.914, 5.122, 13.102], [8.196, 0.836, 13.817], [4.238, 6.607, 13.51], [4.079, 8.252, 13.912], [3.98, 4.497, 8.488], [5.157, 0.792, 7.841], [2.064, 5.137, 10.015], [7.882, 10.322, 11.52], [3.437, 1.228, 10.932], [7.414, 4.981, 6.947], [7.85, 8.907, 10.759], [8.856, 7.832, 11.398], [8.109, 6.716, 19.904], [10.414, 4.127, 16.657], [8.097, 1.599, 20.04], [2.711, 8.183, 20.408], [8.395, 5.52, 18.12], [8.258, 3.048, 18.624], [1.208, 5.702, 18.346], [2.905, 7.611, 16.867], [8.247, 8.242, 18.481], [0.691, 0.404, 18.314], [2.893, 9.802, 24.123], [6.493, 8.11, 20.388], [2.891, 3.118, 22.598], [2.883, 4.252, 18.771], [6.39, 8.367, 22.603], [1.32, 6.233, 16.278], [4.641, 6.964, 22.117], [6.356, 5.631, 19.794], [9.892, 9.798, 24.128], [8.141, 9.486, 22.311], [2.89, 1.742, 24.07], [0.911, 8.377, 18.547], [4.664, 3.259, 18.647], [4.643, 0.453, 23.695], [2.751, 9.301, 18.478], [9.959, 4.204, 18.672], [2.891, 6.992, 24.073], [1.141, 9.485, 22.308], [1.144, 6.965, 22.116], [6.31, 0.327, 20.112], [1.141, 4.236, 22.305], [6.391, 3.119, 22.598], [8.142, 0.451, 23.696], [2.889, 4.55, 24.124], [8.14, 6.966, 22.117], [1.262, 2.09, 15.488], [4.64, 1.714, 22.114], [8.142, 5.702, 23.696], [1.144, 1.714, 22.112], [9.892, 3.118, 22.597], [9.835, 8.168, 20.458], [6.393, 4.547, 24.127], [2.989, 0.443, 19.616], [4.641, 5.702, 23.698], [8.143, 1.714, 22.113], [6.458, 9.454, 18.553], [1.142, 5.701, 23.695], [9.892, 6.989, 24.07], [1.195, 1.591, 20.01], [4.642, 4.236, 22.31], [2.89, 5.64, 20.285], [9.892, 8.368, 22.602], [9.937, 2.806, 20.441], [4.644, 9.488, 22.306], [9.891, 1.738, 24.066], [9.936, 10.732, 20.424], [2.892, 8.368, 22.6], [4.727, 1.638, 19.895], [1.142, 0.453, 23.694], [7.714, 8.051, 15.483], [4.664, 6.838, 20.035], [8.273, 10.692, 18.553], [6.391, 9.796, 24.132], [4.57, 8.529, 18.891], [9.892, 4.548, 24.125], [2.899, 2.837, 20.478], [6.576, 4.109, 18.222], [4.314, 5.815, 18.216], [1.127, 6.842, 20.02], [6.392, 1.736, 24.065], [8.142, 4.236, 22.308], [6.389, 6.987, 24.073], [7.058, 0.07, 16.178], [9.915, 10.197, 16.119], [0.745, 8.796, 11.924], [6.445, 2.841, 20.433], [9.776, 9.527, 18.995], [4.723, 6.85, 16.649], [1.828, 10.31, 13.724], [1.44, 7.732, 14.799], [4.805, 2.524, 13.67], [5.229, 0.594, 17.845], [9.898, 5.622, 20.201], [9.952, 6.809, 16.357], [4.928, 1.315, 15.198], [6.236, 3.778, 13.702], [9.409, 8.775, 13.734], [2.628, 9.053, 14.813], [3.005, 6.098, 12.679], [8.001, 5.548, 14.324], [1.22, 3.03, 18.641], [8.183, 6.372, 15.967], [1.393, 5.213, 12.791], [6.385, 5.663, 16.679], [0.908, 0.676, 16.482], [5.687, 8.369, 16.773], [1.192, 4.856, 14.683], [8.498, 9.874, 14.967]]}, "run_times": ["melt and quench of 2 cells with the learned potential PET-MAD, 64 runs (170 atoms): 2,083 to 6,668 s each on 4 vCPUs (AMD EPYC, Intel Xeon).", "r²SCAN relaxation, 128 runs (170 atoms): 102 to 1,479 s each on 16 vCPUs (AMD EPYC, Intel Xeon).", "HSE06 single point, 4 runs (170 atoms): 487 to 857 s each on 16 vCPUs (AMD EPYC, Intel Xeon)."]}